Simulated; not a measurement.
{"material": "amorphous SiO₂/largely crystalline HfO₂ with an oxide layer of 75% Ra and 25% Ta", "family": "dipole layers between amorphous silica and largely crystalline hafnia", "design": {"dopant": "Ra", "codopant": "Ta", "share": 25}, "added_cations_1e14_per_cm2": {"Ra": 5.44, "Ta": 1.81}, "method": "Learned potentials made this structure. NEP89 quenched the two films, and PET-MAD relaxed them, and then, with every mass set to 25 u, melted the middle of the stack at 5000 K, held it at 3200 K for 4.5 ps, cooled it to 1400 K in 9 ps and then to 100 K, and relaxed it. r²SCAN at 500 eV (PAW, Γ point, dipole correction) then relaxed it for up to 12 steps, towards 0.12 eV/Å. Atoms tagged 0 stayed where the potentials put them, and those tagged 2 moved as one body. The undoped stacks' and crystalline oxides' values were calculated beforehand in the DFT code, with the same PAW files. A threshold shift is the vacuum step of a blank, which is the same stack with a layer of HfO₂, less this stack's.", "check_against_measurements": "This method missed its check: for six elements, differences between mean shifts were 0.32 V off, where 0.25 was allowed and predicting no change gives 0.44. That supports a large change's direction, and not its size. The other quantities are unchecked. No measured shift was compared for Ra.", "limits": "There is no silicon channel, gate metal or fixed charge, and the layer was put at the interface by hand. The potentials have no explicit long-range electrostatics. PET-MAD's energies favour large dipoles more than r²SCAN's do, so it probably exaggerates differences between layers. The slab's free faces can set its gap. The melt's height is fixed by an assumed volume for each oxide, which the added thickness mostly repeats.", "note": "This is one small glass. Its step scatters from glass to glass by 0.6 to 1.2 V, depending on the layer, so only the mean of many is a prediction. A state's shares are as the DFT code divides it among the atoms, and another division would give other shares.", "zero_of_the_shifts": "The blank only adds HfO₂ to HfO₂, which should shift nothing, yet its vacuum step lies 0.26 ± 0.05 V from that of the stack with no layer, for an unknown cause. So the zero of these shifts is unsure by about that much, and those from the blank were mostly more negative than the measured ones.", "threshold_shift_of_all_cells_V": {"mean": -0.951, "standard_error": 0.089, "cells": 128, "mean_from_the_stack_with_no_layer": -0.686}, "r2SCAN": {"vacuum_step_hafnia_less_silica_eV": 0.301, "slab_gap_eV": 3.157, "highest_filled_state_shares": {"O": 0.94, "Si": 0.0, "Hf": 0.05, "Ra": 0.02, "Ta": 0.0}, "lowest_empty_state_shares": {"O": 0.34, "Si": 0.02, "Hf": 0.0, "Ra": 0.01, "Ta": 0.63}, "threshold_shift_V": -1.328, "largest_force_left_eV_per_angstrom": 0.592, "dopants": {"Ra": {"effective_coordination_number": 6.58, "oxygen_bond_angstrom": 2.834, "share_of_its_oxygens_on_Si": 0.35, "share_of_its_oxygens_on_Hf": 0.68}, "Ta": {"effective_coordination_number": 4.15, "oxygen_bond_angstrom": 1.884, "share_of_its_oxygens_on_Si": 0.62, "share_of_its_oxygens_on_Hf": 0.0}}, "Si_O_Si_bridges": 41, "oxygens_on_one_Si": 13, "O_O_bonds": 0}, "structure_from_the_learned_potentials": {"cell_angstrom": [10.5, 10.5, 30.0], "elements": "O Si O Si O O O O O O Si O Si O O O O Si O Si O O O Si O O Si O O O O Si Si Si O O Si O Si O O O O O O O Si Si Si O Si O Si Si O Si O O O O Si O Si Si O O O O O O Si O O Hf O O O O O O O Hf O O Hf O O Hf Hf Hf Hf O O O O O Hf O O O O O Hf O Hf Hf Hf O Hf O Hf Hf O O O Hf O Hf Hf O O O O Hf O O O O O O Hf O O Hf O O Hf O O Hf Hf O O O O Ra O O Ra O Ta O O O Ra O O O Ra O Ta Ra Ra", "tags": "1000110001011011010110111001100111110001110011100010011110000100000001001121121222111222111222112121122121211221121121122122122221122211211222111111111111111111111", "positions_angstrom": [[1.064, 2.876, 10.543], [8.499, 0.38, 6.485], [6.005, 5.307, 8.077], [9.253, 5.872, 7.02], [4.988, 0.083, 12.185], [7.132, 3.75, 9.785], [2.183, 1.842, 8.266], [8.112, 10.235, 7.928], [0.698, 2.908, 6.345], [5.152, 8.394, 14.77], [9.8, 2.844, 7.192], [8.347, 3.416, 17.513], [0.964, 1.743, 9.37], [5.594, 0.103, 7.459], [0.244, 7.662, 14.682], [6.355, 0.794, 9.916], [1.512, 9.627, 7.934], [4.906, 7.264, 13.577], [10.091, 1.973, 8.529], [8.388, 7.927, 9.375], [4.557, 3.88, 10.104], [7.318, 10.379, 5.473], [6.967, 8.785, 9.254], [4.417, 3.228, 11.599], [0.567, 1.382, 12.636], [7.854, 5.862, 6.188], [1.434, 7.113, 6.171], [0.382, 2.67, 19.631], [2.147, 8.464, 9.935], [1.994, 0.681, 5.905], [9.397, 4.352, 7.559], [5.693, 7.966, 16.296], [4.804, 4.448, 14.394], [1.535, 2.614, 12.086], [5.983, 7.368, 12.318], [7.229, 4.964, 12.163], [5.011, 2.874, 6.27], [5.503, 6.865, 5.97], [4.252, 7.87, 5.978], [8.701, 2.785, 11.748], [8.003, 6.89, 10.57], [0.919, 0.323, 10.18], [9.069, 6.907, 8.283], [4.816, 9.271, 5.262], [9.723, 8.798, 9.817], [4.397, 4.254, 12.803], [6.223, 0.745, 11.548], [2.5, 8.381, 8.326], [2.096, 2.129, 6.661], [8.59, 2.023, 6.463], [7.344, 6.603, 11.985], [5.71, 4.23, 5.689], [5.738, 3.947, 8.953], [7.384, 3.568, 11.355], [1.468, 3.64, 13.293], [0.707, 9.219, 10.327], [8.679, 2.257, 14.457], [1.685, 7.072, 7.79], [0.053, 6.23, 6.052], [9.991, 10.393, 6.179], [1.025, 9.971, 6.404], [3.158, 2.227, 11.788], [6.66, 10.376, 8.64], [6.28, 5.552, 6.476], [3.852, 8.416, 7.444], [5.303, 1.534, 5.388], [3.381, 3.003, 6.236], [5.571, 2.79, 7.815], [1.128, 8.597, 5.576], [0.356, 4.496, 16.03], [5.718, 0.02, 5.836], [2.946, 6.941, 5.485], [8.141, 2.526, 20.367], [1.583, 0.784, 17.086], [6.571, 9.283, 22.918], [5.907, 3.458, 14.952], [6.974, 6.116, 18.933], [6.568, 4.036, 22.92], [4.88, 0.245, 20.988], [8.321, 3.71, 24.731], [8.32, 8.962, 24.731], [4.818, 5.15, 23.213], [3.046, 5.491, 18.95], [2.859, 0.366, 18.733], [10.026, 1.177, 20.571], [10.069, 9.284, 22.915], [1.327, 1.268, 24.678], [8.319, 10.399, 23.205], [2.853, 6.645, 20.642], [1.4, 9.245, 19.461], [7.857, 4.23, 19.316], [10.072, 1.31, 22.724], [4.821, 1.268, 24.677], [3.067, 4.037, 22.92], [6.175, 0.748, 18.745], [3.4, 7.377, 13.194], [4.821, 10.398, 23.206], [4.897, 5.936, 20.771], [1.318, 3.708, 24.738], [5.475, 5.928, 14.353], [8.704, 7.858, 20.497], [6.57, 6.56, 22.728], [3.069, 7.814, 24.31], [6.052, 8.556, 19.822], [3.069, 2.561, 24.305], [6.731, 1.101, 20.606], [10.07, 2.564, 24.306], [3.449, 4.468, 15.278], [5.016, 5.519, 18.663], [1.315, 8.961, 24.732], [1.32, 5.149, 23.213], [10.192, 6.486, 20.452], [9.382, 10.059, 13.965], [3.072, 1.314, 22.718], [8.292, 0.015, 21.05], [1.849, 3.336, 15.319], [4.815, 3.708, 24.734], [6.924, 7.087, 20.74], [10.438, 3.406, 17.771], [10.073, 4.033, 22.919], [8.313, 1.271, 24.675], [1.987, 2.944, 17.4], [1.326, 6.521, 24.682], [1.318, 10.4, 23.205], [1.367, 5.285, 21.089], [3.074, 6.564, 22.726], [3.068, 9.288, 22.923], [10.069, 6.56, 22.728], [8.322, 6.52, 24.684], [8.486, 7.1, 13.072], [4.679, 9.788, 19.077], [6.568, 1.311, 22.719], [4.821, 8.958, 24.731], [6.571, 7.812, 24.31], [1.226, 0.145, 21.077], [7.261, 7.657, 16.143], [10.07, 7.816, 24.307], [1.448, 9.328, 17.118], [2.373, 1.353, 15.314], [6.568, 2.563, 24.303], [8.322, 5.15, 23.211], [4.82, 6.517, 24.688], [9.737, 5.092, 18.907], [1.271, 7.88, 20.999], [5.262, 9.293, 17.145], [8.168, 5.214, 15.426], [7.648, 0.428, 12.223], [0.581, 8.832, 11.949], [6.662, 1.416, 16.223], [4.922, 6.67, 16.973], [9.869, 8.386, 13.349], [10.348, 0.01, 18.981], [5.805, 3.75, 18.878], [0.321, 7.564, 18.766], [1.998, 6.835, 16.674], [8.282, 5.338, 21.087], [10.322, 1.621, 16.792], [3.287, 8.266, 19.397], [8.658, 8.826, 17.992], [6.012, 2.517, 11.776], [9.167, 1.349, 13.035], [2.963, 2.652, 20.204], [2.92, 9.924, 13.439]]}, "structure_after_r2SCAN": {"cell_angstrom": [10.5, 10.5, 30.0], "elements": "O Si O Si O O O O O O Si O Si O O O O Si O Si O O O Si O O Si O O O O Si Si Si O O Si O Si O O O O O O O Si Si Si O Si O Si Si O Si O O O O Si O Si Si O O O O O O Si O O Hf O O O O O O O Hf O O Hf O O Hf Hf Hf Hf O O O O O Hf O O O O O Hf O Hf Hf Hf O Hf O Hf Hf O O O Hf O Hf Hf O O O O Hf O O O O O O Hf O O Hf O O Hf O O Hf Hf O O O O Ra O O Ra O Ta O O O Ra O O O Ra O Ta Ra Ra", "tags": "1000110001011011010110111001100111110001110011100010011110000100000001001121121222111222111222112121122121211221121121122122122221122211211222111111111111111111111", "positions_angstrom": [[1.249, 2.889, 10.506], [8.499, 0.38, 6.485], [6.005, 5.307, 8.077], [9.253, 5.872, 7.02], [5.19, 0.076, 12.221], [7.183, 3.746, 9.694], [2.183, 1.842, 8.266], [8.112, 10.235, 7.928], [0.698, 2.908, 6.345], [5.777, 8.507, 14.698], [9.8, 2.844, 7.192], [9.035, 3.871, 17.467], [0.977, 1.746, 9.382], [5.594, 0.103, 7.459], [0.393, 7.798, 14.695], [6.412, 0.789, 9.908], [1.512, 9.627, 7.934], [5.265, 7.284, 13.72], [10.091, 1.973, 8.529], [8.39, 7.933, 9.372], [4.639, 3.918, 10.146], [7.318, 10.379, 5.473], [6.958, 8.776, 9.218], [4.653, 3.248, 11.651], [0.872, 1.409, 12.571], [7.854, 5.862, 6.188], [1.434, 7.113, 6.171], [1.186, 2.891, 19.562], [2.115, 8.472, 9.936], [1.994, 0.681, 5.905], [9.397, 4.352, 7.559], [6.521, 8.212, 16.156], [5.356, 4.46, 14.4], [1.794, 2.674, 12.046], [6.037, 7.3, 12.239], [7.466, 4.937, 12.082], [5.011, 2.874, 6.27], [5.503, 6.865, 5.97], [4.252, 7.87, 5.978], [8.913, 2.76, 11.486], [8.002, 6.864, 10.504], [0.868, 0.321, 10.158], [9.069, 6.907, 8.283], [4.816, 9.271, 5.262], [9.727, 8.795, 9.802], [4.77, 4.269, 12.844], [6.419, 0.732, 11.565], [2.5, 8.381, 8.326], [2.096, 2.129, 6.661], [8.59, 2.023, 6.463], [7.446, 6.584, 11.964], [5.71, 4.23, 5.689], [5.738, 3.947, 8.953], [7.571, 3.56, 11.241], [1.747, 3.769, 13.186], [0.678, 9.223, 10.403], [9.201, 2.619, 14.176], [1.685, 7.072, 7.79], [0.053, 6.23, 6.052], [9.991, 10.393, 6.179], [1.025, 9.971, 6.404], [3.394, 2.251, 11.803], [6.66, 10.376, 8.64], [6.28, 5.552, 6.476], [3.852, 8.416, 7.444], [5.303, 1.534, 5.388], [3.381, 3.003, 6.236], [5.571, 2.79, 7.815], [1.128, 8.597, 5.576], [0.969, 4.745, 15.982], [5.718, 0.02, 5.836], [2.946, 6.941, 5.485], [8.989, 2.792, 20.263], [2.064, 0.99, 17.095], [7.416, 9.591, 22.86], [6.466, 3.453, 14.878], [7.792, 6.436, 18.895], [7.414, 4.344, 22.861], [5.692, 0.567, 20.895], [9.166, 4.018, 24.672], [9.166, 9.27, 24.672], [5.664, 5.459, 23.154], [3.876, 5.74, 18.888], [3.632, 0.551, 18.589], [10.868, 1.401, 20.487], [10.915, 9.593, 22.856], [2.172, 1.576, 24.619], [9.164, 10.707, 23.146], [3.691, 6.902, 20.574], [2.263, 9.465, 19.406], [8.634, 4.551, 19.321], [10.918, 1.618, 22.665], [5.666, 1.576, 24.619], [3.912, 4.346, 22.862], [7.061, 0.962, 18.699], [3.688, 7.328, 13.723], [5.666, 10.706, 23.147], [5.727, 6.262, 20.724], [2.163, 4.016, 24.679], [6.011, 5.953, 14.348], [9.537, 8.14, 20.451], [7.415, 6.869, 22.67], [3.914, 8.122, 24.251], [6.845, 8.857, 19.794], [3.914, 2.869, 24.246], [7.562, 1.396, 20.539], [10.915, 2.872, 24.247], [4.002, 4.526, 15.277], [5.836, 5.81, 18.634], [2.16, 9.269, 24.673], [2.165, 5.457, 23.154], [11.026, 6.779, 20.401], [9.52, 10.33, 14.088], [3.917, 1.622, 22.659], [9.121, 0.3, 20.984], [2.335, 3.5, 15.204], [5.661, 4.016, 24.675], [7.748, 7.41, 20.697], [11.117, 3.695, 17.742], [10.918, 4.341, 22.86], [9.158, 1.579, 24.616], [2.574, 3.091, 17.259], [2.171, 6.829, 24.623], [2.164, 10.709, 23.146], [2.2, 5.573, 21.039], [3.92, 6.872, 22.667], [3.913, 9.597, 22.864], [10.914, 6.868, 22.669], [9.167, 6.828, 24.625], [8.595, 7.176, 12.982], [5.513, 10.074, 18.959], [7.413, 1.619, 22.66], [5.666, 9.266, 24.672], [7.416, 8.12, 24.251], [2.055, 0.401, 21.006], [8.093, 7.977, 15.822], [10.915, 8.124, 24.248], [2.223, 9.569, 16.817], [2.593, 1.515, 15.165], [7.413, 2.871, 24.244], [9.167, 5.458, 23.152], [5.665, 6.826, 24.629], [10.557, 5.33, 18.948], [2.131, 8.163, 20.963], [6.225, 9.537, 17.06], [8.812, 5.343, 15.24], [7.894, 0.465, 12.144], [0.502, 8.91, 12.023], [7.775, 1.718, 16.334], [5.82, 6.92, 16.912], [9.826, 8.558, 13.525], [11.231, 0.24, 18.847], [6.581, 4.031, 18.981], [1.158, 7.829, 18.724], [2.737, 7.004, 16.51], [9.093, 5.643, 21.063], [10.746, 1.885, 16.849], [4.14, 8.511, 19.313], [9.365, 9.068, 17.952], [6.225, 2.514, 11.729], [9.472, 1.454, 12.893], [3.779, 2.885, 20.111], [3.111, 9.939, 13.624]]}, "run_times": ["melt and quench of 2 cells with the learned potential PET-MAD, 64 runs (163 atoms): 2,093 to 5,482 s each on 4 vCPUs (AMD EPYC, Intel Xeon).", "r²SCAN relaxation, 128 runs (163 atoms): 359 to 2,235 s each on 16 vCPUs (AMD EPYC, Intel Xeon).", "HSE06 single point, 4 runs (163 atoms): 521 to 1,198 s each on 16 vCPUs (AMD EPYC, Intel Xeon)."]}